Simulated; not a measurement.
{"formula": "YHfIrO6", "space_group": "P-31c", "property": "electric field gradients and quadrupole couplings", "method": {"name": "r²SCAN", "program": "dft", "known_error": "These runs use the DFT code's usual PAW data, as the ground state did."}, "notes": ["The gradients are for atoms at rest. Vzz is the tensor's principal value of largest size. A coupling is the size of eQVzz/h, for the isotope's tabulated quadrupole moment Q (Stone, IAEA, INDC(NDS)-0833, 2021).", "Spin–orbit coupling is left out, which can move the gradients at and beside Hf and Ir. In our tests it moved some heavy elements' by next to nothing, and Bi's in Bi₂Se₃ by over half.", "The gradient at Ir depends on how its open d shell is filled, which spin–orbit coupling, left out here, can change. In our tests on four salts of Fe with nearly degenerate d orbitals, the splittings were mostly 1.6 to 3 times too large.", "The remaining notes are on the crystal's structure and ground state.", "The magnetic orders were compared without spin–orbit coupling, which is strong on Ir, and can change which is lowest.", "r²SCAN can choose the wrong magnetic order, or give one to a crystal that really has none."], "caution": "The crystal's structure or ground state is in some doubt; see the notes after the results.", "values": {"sites": {"Y": {"Vzz_1e21_V_per_m2": 3.29, "asymmetry": 0.76}, "Hf": {"Vzz_1e21_V_per_m2": 12.4, "asymmetry": 0.61, "isotope": "177Hf", "quadrupole_coupling_size_MHz": 1013, "highest_NQR_line_MHz": 208}, "Ir": {"Vzz_1e21_V_per_m2": 21.2, "asymmetry": 0.2, "Vzz_axis": "at 13° to its shortest bond (to O)", "isotope": "191Ir", "quadrupole_coupling_size_MHz": 418, "highest_NQR_line_MHz": 211}, "O": {"Vzz_1e21_V_per_m2": 9.0, "asymmetry": 0.39, "isotope": "17O", "quadrupole_coupling_size_MHz": 5.57, "highest_NQR_line_MHz": 1.62}}}, "structure": {"cell": {"a": 5.251, "c": 9.773}, "sites": [["Y", "2b", 0, 0, 0], ["Hf", "2c", "1/3", "2/3", 0.25], ["Ir", "2d", "2/3", "1/3", 0.25], ["O", "12i", 0.0161, 0.3604, 0.6375]], "relaxed_in": "r²SCAN", "starting_structure": "a calculated one from the Alexandria database"}, "ground_state": {"method": "r²SCAN", "program": "dft", "energy_above_hull_meV_per_atom": 95, "magnetic_order": "antiferromagnetic"}, "notes_on_the_results": {"notes": ["By Löwdin's projections in the DFT code, Ir's d orbitals hold 6.75 electrons, and dxy + dx²−y² − (dxz + dyz)/2 − dz² is +0.42, with z along the axis of Vzz. These counts move charge from anions to cations, so they compare only between sites with like neighbours, and to about 0.03 electron. A positive imbalance makes Vzz more positive, but uneven p orbitals, which aren't counted, often outweigh it.", "The gradient at Ir is less sure than the known error says.", "The gradients are those of the magnetic state, whose order, uneven filling of the orbitals or slight distortion can give a site a gradient or an asymmetry that the structure's symmetry forbids. Where it makes a site's atoms differ, the largest is given. Vzz runs from +6.56 to +9.00 at O. An NQR line leaves out the hyperfine field of that order, which would split it.", "The remaining notes are on the crystal's structure and ground state.", "A distortion to a lower symmetry strains the crystal by up to 0.7% and shifts atoms by up to 0.06 Å, which is averaged out in the structure that is given.", "Without a U, the gap in r²SCAN of a compound with moments on an open d shell can be several times too narrow.", "By the formula's charges, its Ir has four 5d electrons, and in an octahedron spin–orbit coupling usually leaves such an ion with no moment (J = 0). So the real crystal may well have no moments on Ir, and no order of them. In our tests K₂OsBr₆ and Ba₂YIrO₆ kept their moments even with the coupling, though both are really non-magnetic (Warzanowski et al., doi:10.1103/PhysRevB.108.125120, 2023; and Hammerath et al., arXiv:1707.06027, 2017)."]}, "run_times": {"this_property": ["r²SCAN single point with electric field gradients (18 atoms, 160 k-points, spin-polarised): 5.8 min on 4 vCPUs (Intel Xeon).", "r²SCAN single point (18 atoms, 160 k-points, spin-polarised): 59 s on 16 vCPUs (AMD EPYC).", "Together these used 39 vCPU-minutes."]}}